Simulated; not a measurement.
{"formula": "AcPtH2", "space_group": "R-3m", "property": "optical response and colour of a metal", "method": {"name": "r²SCAN", "program": "dft", "known_error": "In our tests on 21 metals, its reflectance near 633 nm missed the measured one by 4 percentage points in the median, but by 19 to 28 in copper, TiN and AuAl₂, and in an earlier test by 38 in VN."}, "notes": ["The spectrum is that of independent particles, without local fields or spin–orbit coupling. The free electrons' damping isn't calculated, but taken as 0.1 eV. The transitions between bands are smeared by 0.1 eV, and their lifetimes, which would smooth peaks and dips, are left out.", "A reflectance is a flat surface's at normal incidence, and the colour is that of its mirror reflection in daylight. They and ε are means over polarisations. The film is free-standing and has that mean ε, and the sunlight is AM1.5G. The sphere is far smaller than the wavelength, and a value for a range is a mean over photon energy. The dip is the lowest clear local minimum from 390 to 750 nm, and its place is only rough.", "The lowest plasmon is taken as the first energy at which ε₁ rises through zero with an ε₂ under 2, or under 5 if that zero is sharp. The strongest peak of energy loss can lie far higher."], "structure": {"cell": {"a": 4.565, "c": 11.451}, "sites": [["Ac", "3a", 0, 0, 0], ["Pt", "3b", 0, 0, 0.5], ["H", "6c", 0, 0, 0.3559]], "relaxed_in": "r²SCAN", "starting_structure": "a calculated one from the Alexandria database"}, "values": {"unscreened_plasma_energy_of_free_electrons_eV": 4.35, "least_unscreened_plasma_energy_over_polarisations_eV": 4.26, "polarisation_of_plasmon_and_onset": "none, as they are those of the mean ε", "lowest_plasmon_eV": 2.26, "interband_onset_eV": null, "width_of_clear_window_above_plasmon_eV": 0.0, "reflectance_percent": {"450 nm": 12, "550 nm": 26, "633 nm": 55, "650 nm": 55}, "permittivity_at_633_nm": {"ε1": -3.2, "ε2": 4.4}, "dip_in_reflectance": {"wavelength_nm": 490, "reflectance_percent": 7}, "interband_ε2": {"0.5 eV": 9.6, "0.75 eV": 12, "1 eV": 11, "1.25 eV": 10, "1.5 eV": 8.3, "2 eV": 3.5, "3 eV": 1.1, "5 eV": 4.1}, "plasmonic_quality_−ε1/ε2_at_633_nm": 0.73, "colour_CIELAB": {"L*": 61, "a*": 20, "b*": 34, "C*": 40}, "sunlight_absorbed_by_an_opaque_piece_percent": 53, "daylight_through_a_10_nm_film_percent": 79, "width_of_hyperbolic_range_eV": 0.0, "absorption_of_a_small_sphere_in_water_um2_per_um3": {"400 to 700 nm": 22, "700 to 1350 nm": 15}, "mean_interband_ε2_from_800_to_2500_nm": 11}, "ground_state": {"method": "r²SCAN", "program": "dft", "energy_above_hull_meV_per_atom": 0, "magnetic_order": "none"}, "notes_on_the_results": {"notes": ["The free electrons' plasma energy is 4.35 eV (4.4 across c and 4.3 along c). With the transitions between bands, the lowest plasmon lies at 2.26 eV, where the mean ε₁ rises through zero and ε₂, with the free electrons' part, is 2.0. By axis, the lowest plasmons are: 2.43 eV across c and 2.07 eV along c.", "Up to 8 eV, the mean ε₂ of the transitions between bands has local peaks of 12 at 0.8 eV, 13 at 4.0 eV and 5.2 at 6.0 eV. It is already over 1 at 0.3 eV, the lowest energy that is looked at, so no onset is given. It is over 1 at the plasmon, so no clear window, in which it would stay under 1, opens there.", "At 633 nm, depending on the polarisation, it reflects 52% across c and 62% along c, a contrast of 10 points.", "Between 0.5 and 5 eV, a small sphere of it in water absorbs with its most prominent peak at 1.91 eV, where its cross-section for each volume is 54 μm² per μm³ and ε is −2.8 + 1.6i for the polarisation that absorbs most. By 5 eV that cross-section has risen further, to 73. The sphere's plasmon needs ε₁ near −3.5 and a small ε₂.", "From 6.10 eV to 6.75 eV, ε₁ is negative for one polarisation and positive for another, and that is the widest of several such stretches. But to count as hyperbolic it has to be larger in size than ε₂ in both, and no such range is 0.05 eV wide. Within that stretch it comes nearest at 6.28 eV, where ε is 1.4 + 3.0i across c and −0.42 + 6.3i along c."]}, "run_times": {"this_property": ["r²SCAN single point with independent-particle optics (4 atoms, 1,024 k-points, 39 empty bands, k·p interpolation between the k-points): 18 min on 4 vCPUs (Intel Xeon)."]}}